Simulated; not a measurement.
{"formula": "VSb(PO4)2", "space_group": "P2_1/m", "property": "Bader charges", "method": {"name": "r²SCAN+U (U = 1 eV on V), with Bader's analysis of the density", "program": "our DFT code", "known_error": "In our tests on over 100 crystals, our DFT code's and VASP's mean charges of an element differed by 0.01 e in the median, and by about 0.3 e at most, in perchlorates, where our DFT code's match a calculation with all the electrons."}, "notes": ["Sites are numbered by element in the order of the structure's list, and are given only where an element's atoms differ by 0.05 e or more.", "A Bader charge is not an oxidation state: in a salt it's usually smaller, and in an alloy it also counts how the atoms share the space.", "Our own script averages the atoms' charges, and gives any maximum of the density on a bond between two like atoms of a non-metal or metalloid to those atoms.", "The values leave out spin–orbit coupling.", "The remaining notes are on the crystal's structure and ground state.", "In our tests on oxides, the gap in r²SCAN with a U missed measured ones by 0.5 eV on average, and was about as often too wide as too narrow.", "r²SCAN+U can choose the wrong magnetic order, or give one to a crystal that really has none."], "values": {"mean_charges_e": {"V": 2.04, "Sb": 2.14, "P": 3.87, "O": -1.49}, "charges_of_unlike_sites_e": {"O1": -1.48, "O2": -1.54, "O3": -1.53, "O4": -1.51, "O5": -1.47, "O6": -1.46}, "mean_basin_volumes_Å3": {"V": 8.4, "Sb": 18.0, "P": 2.8, "O": 14.9}}, "structure": {"cell": {"a": 4.904, "b": 5.867, "c": 11.098, "beta": 102.43}, "sites": [["V", "2e", 0.0508, 0.25, 0.3063], ["Sb", "2e", 0.4999, 0.25, 0.7821], ["P", "2e", 0.5435, 0.25, 0.1244], ["P", "2e", 0.8989, 0.25, 0.5759], ["O", "2e", 0.2198, 0.25, 0.6199], ["O", "2e", 0.2688, 0.25, 0.1653], ["O", "2e", 0.5213, 0.25, 0.9886], ["O", "2e", 0.8221, 0.25, 0.4373], ["O", "4f", 0.2217, 0.5394, 0.3672], ["O", "4f", 0.2643, 0.5489, 0.8085]], "relaxed_in": "r²SCAN+U (U = 1 eV on V)", "starting_structure": "a calculated one from the Materials Project"}, "ground_state": {"method": "r²SCAN+U", "program": "our DFT code", "energy_above_hull_meV_per_atom": 79, "magnetic_order": "antiferromagnetic"}, "notes_on_the_results": {"notes": ["The basins leave out 3% of the cell, where the density is under 0.001 electrons per bohr³."]}, "run_times": {"this_property": ["Our DFT code, r²SCAN+U single point with Bader charges (24 atoms, 140 k-points, spin-polarised): 75 s on 16 vCPUs (AMD EPYC)."]}}